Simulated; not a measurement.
{"formula": "HfTaCo", "space_group": "Ima2", "property": "optical response and colour of a metal", "method": {"name": "r²SCAN", "program": "dft", "known_error": "In our tests on 21 metals, its reflectance near 633 nm missed the measured one by 4 percentage points in the median, but by 19 to 28 in copper, TiN and AuAl₂, and in an earlier test by 38 in VN."}, "notes": ["The spectrum is that of independent particles, without local fields or spin–orbit coupling. The free electrons' damping isn't calculated, but taken as 0.1 eV. The transitions between bands are smeared by 0.1 eV, and their lifetimes, which would smooth peaks and dips, are left out.", "A reflectance is a flat surface's at normal incidence, and the colour is that of its mirror reflection in daylight. They and ε are means over polarisations. The film is free-standing and has that mean ε, and the sunlight is AM1.5G. The sphere is far smaller than the wavelength, and a value for a range is a mean over photon energy.", "The lowest plasmon is taken as the first energy at which ε₁ rises through zero with an ε₂ under 2, or under 5 if that zero is sharp. The strongest peak of energy loss can lie far higher. Over 8 eV ε₁ often grazes zero, so the plasmon can be many eV wide, and another zero could have counted. Its energy hasn't been tested against measurement.", "The remaining notes are on the crystal's structure and ground state.", "r²SCAN puts the magnetic metals Cr, Fe and Co too low in energy beside many of their compounds, so one that has been made can seem unstable, most of all where that element is among its competing phases."], "values": {"unscreened_plasma_energy_of_free_electrons_eV": 2.66, "least_unscreened_plasma_energy_over_polarisations_eV": 2.3, "polarisation_of_plasmon_and_onset": "along b", "lowest_plasmon_eV": 19.41, "interband_onset_eV": null, "reflectance_percent": {"450 nm": 55, "550 nm": 59, "633 nm": 61, "650 nm": 61}, "permittivity_at_633_nm": {"ε1": -3.1, "ε2": 27}, "interband_ε2": {"0.5 eV": 117, "0.75 eV": 73, "1 eV": 51, "1.25 eV": 42, "1.5 eV": 35, "2 eV": 27, "3 eV": 17, "5 eV": 9.5}, "plasmonic_quality_−ε1/ε2_at_633_nm": 0.11, "colour_CIELAB": {"L*": 81, "a*": 1, "b*": 4, "C*": 4}, "sunlight_absorbed_by_an_opaque_piece_percent": 37, "daylight_through_a_10_nm_film_percent": 18, "width_of_hyperbolic_range_eV": 0.0, "absorption_of_a_small_sphere_in_water_um2_per_um3": {"400 to 700 nm": 13, "700 to 1350 nm": 3.9}, "mean_interband_ε2_from_800_to_2500_nm": 58}, "structure": {"cell": {"a": 5.192, "b": 6.23, "c": 6.058}, "sites": [["Hf", "4b", 0.25, 0.1599, 0], ["Ta", "4b", 0.25, 0.6724, 0.1702], ["Co", "4a", 0, 0, 0.3458]], "relaxed_in": "r²SCAN", "starting_structure": "a calculated one from the Open Quantum Materials Database"}, "ground_state": {"method": "r²SCAN", "program": "dft", "energy_above_hull_meV_per_atom": 134, "magnetic_order": "none"}, "notes_on_the_results": {"notes": ["The free electrons' plasma energy is 2.66 eV (2.7 along a, 2.9 along b and 2.3 along c). The plasmon is given for light polarised along b, where the crystal conducts best. With the transitions between bands, the lowest plasmon lies at 19.41 eV, where that polarisation's ε₁ rises through zero and ε₂, with the free electrons' part, is 0.60.", "For light polarised along b, the ε₂ of the transitions between bands is already over 1 at 0.3 eV, the lowest energy that is looked at, so no onset is given. A clear window, in which it stays under 1 just above the plasmon, is looked for only where the plasmon lies under 5 eV.", "The absorption of a small sphere of it in water has no strong, clear peak between 0.5 and 5 eV, but rises to 54 μm² per μm³ by 5 eV. The sphere's plasmon needs ε₁ near −3.5 and a small ε₂.", "From 0.3 eV, the lowest energy that is looked at, to 0.54 eV, ε₁ is negative for one polarisation and positive for another, and that is the widest of several such stretches. But to count as hyperbolic it has to be larger in size than ε₂ in both, and no such range is 0.05 eV wide. Within that stretch it comes nearest at 0.39 eV, where ε is −4.1 + 123i along a, −25 + 184i along b and 17 + 150i along c.", "The remaining notes are on the crystal's structure and ground state.", "Another structure of this formula, one from OQMD in space group Fmmm, lies 29 meV per atom below the crystal."]}, "run_times": {"this_property": ["r²SCAN single point with independent-particle optics (6 atoms, 9×9×9 k-mesh, 117 bands, k·p interpolation between the k-points): 88 s on 4 vCPUs (AMD EPYC)."]}}